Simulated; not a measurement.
{"property": "capture of carriers at a defect's level", "host": "monoclinic HfO₂", "formula": "HfO2", "space_group": "P2_1/c", "defect": "Sn on a site of Hf next to Sn on a site of Hf", "symbol": "Sn_Hf–Sn_Hf", "level": "(+1/0)", "series": ["Capture at the levels of Sn_Hf–Sn_Hf in monoclinic HfO₂", "Capture at the (+1/0) level of Sn_Hf in monoclinic HfO₂, alone and with a neighbouring defect"], "method": "Every value is calculated by DFT, and not measured, in our plane-wave PAW DFT code. Each is under its method's name: the screened hybrid HSE06; DD-r²SCAN, which is r²SCAN with a share of 1/ε∞ = 0.22 of unscreened exact exchange; the middle-range hybrid HISS; or plain r²SCAN, whose gap is too narrow. The cell has 144 sites, on r²SCAN's lattice, with one mean-value k-point and smooth cutoffs centred on 510 eV (HSE06 and HISS) and 540 eV (DD-r²SCAN and r²SCAN). Each charge's start came from a search of many sites, shapes and spins in r²SCAN and HSE06, on an earlier build. HSE06 relaxed those starts. To find two states that a downhill path joins, one charge's structure is then given the other charge and relaxed. Each method relaxed both states at those spins, and followed each along the line through the minima, with closed shells kept unpolarised. Lower electronic states were searched for at both minima's structures, and not at the other points. The points take a looser SCF tolerance than the default, which moved a test's energy by under 0.2 meV. Where the carrier leaves its orbital on the defect, the difference of the two curves is extended as a straight line. Levels have Kumagai and Oba's correction (Phys. Rev. B 89, 195205), and count from that method's own band edges. The ions beyond the cell are added, as a second vibration that a point charge displaces, to the relaxation energies, Huang–Rhys factors, light, barriers and cross-sections. Cross-sections follow Alkauskas, Yan and Van de Walle (Phys. Rev. B 90, 075202), on each method's anharmonic curves. All take HSE06's electron–phonon coupling with the bands within 26 meV of the edge, uncorrected for the cell's charge, and a point charge's Sommerfeld factor at HSE06's harmonic mean mass. That analysis is by our own code. There is no spin–orbit coupling, dispersion term, vibrational entropy or narrowing of the gap by vibrations.", "lab_check": {"result": "This kind missed most of the marks that were set before it was compared with measurements. Only its levels passed. The figures are HSE06's, mostly for Si, Ge and GaN, and no gate oxide or silicon nitride was checked.", "levels": "Passed in HSE06 and DD-r²SCAN, and missed in the other two. 55 of 57 were found, and missed by 0.13 eV on average (10% of the gap), and by up to 0.67. DD-r²SCAN's missed by 0.13, HISS's by 0.18 and r²SCAN's by 0.28. Differences within a host missed by 0.14 eV, which is 90% of their mean size, though those over 0.2 eV had the right sign in 93% of pairs. The only three in oxides (Ga₂O₃ and ZnO) were all about 0.4 eV too shallow (34 to 71% of their depth). HSE06's gaps of GaN and AlN are 8% too narrow, and the other hybrids' 5 to 16% too wide. Oxides' gaps may be further off.", "relaxation_energies": "Missed. 20 were too large by 0.17 eV on average (53% of the measured mean), as an offset and not a factor, and the other hybrids' were larger still. In GaN about 0.07 eV of that comes from how the measured ones are defined. Changes within a host were good to 28%, and those over 0.1 eV had the right sign in 96% of pairs. Ten phonon energies were 37% too low, largely as they leave out the ions beyond the cell.", "light": "Missed. All 16 energies were too low, by 0.45 eV on average (17%; DD-r²SCAN's missed by 12% and HISS's by 11%) and by up to 1.3 in ZnO, though changes over 0.2 eV within a host all had the right sign. Ten widths in GaN were within 11% on average, but their order was unreliable.", "cross_sections": "Missed badly. 30 of 44 got a value. The 16 that release under three times their relaxation energy were off by a median factor of 10, and by up to 10⁵. The other 14 were off by a median factor of about 6,000, and by up to 10¹⁰ or more, nearly all too low, as were all 7 at attractive centres.", "barriers": "Missed. The cross-sections' own had a value for only 11, which missed by 0.02 eV on average, or as much as their size. Of the 16 classical barriers on the curves, 8 were under 0.1 eV, and the rest were 0.12 to 2.3 eV. So a high barrier or a small cross-section here doesn't show that the real capture is slow."}, "known_error": "A random sample, of 69 levels of 25 defects, was repeated in HSE06 in a cell about twice as large, at one k-point. In gaps over 2 eV the levels moved by 0.3% of the gap on average, the relaxation energies by 1.5% of their mean and the barriers by 5% of theirs. In narrower gaps those were 1.3%, 7% and 27%, the last mostly in a few cases. Cross-sections typically moved under twofold, but at worst by over 10⁵ (in Ge). By the later, fuller set of those repeats, about one in nine distances between the minima, and one in seven Huang–Rhys factors, moved by 10% or more. Searching 26 crossings in all coordinates changed their barriers by about 20% of their mean, and lowered 5 by over 0.1 eV. In a small cell, VASP's HSE06 repeated 172 sums of the two relaxation energies to 0.3% of their mean in the wider gaps, and to 0.5% in the narrower. In one more it ended in another electronic state, and was 55% higher. A barrier that rests on an extended curve is rough. Searching 61 defects again, with three times the random moves, found a lower state at 7 of their 183 stable charges (4%).", "definitions": "Q is the mass-weighted distance along the straight line from the higher charge's minimum (x = 0) to the lower's (x = 1). A charge's relaxation energy is its energy at the other's structure above its own minimum. Its phonon energy is from the cell's curvature along Q about that minimum, and its Huang–Rhys factor counts the phonons in its relaxation. A barrier on the curves is the least classical energy at which the two states meet, with the carrier at its band's edge. Tunnelling or a crossing off the line can make a real activation energy far lower, and a repulsive centre's field adds to it. Marcus's is (released − λ)²/4λ, for the mean relaxation energy λ, where the two are within twofold. A capture is inverted if it releases more than the final charge's relaxation energy. Light's energies are vertical ones, between the level and that band's edge. They're given where they lie in the gap and both charges keep the carrier on the defect, and don't show that it glows. A width is at half height, for a Gaussian. It takes one vibration along the line for all those in the cell, and so is narrower than they would give wherever soft and stiff ones both take part. A cross-section is for direct capture by many phonons alone, into one final structure, and is the coefficient over √(3kT/m), with the density-of-states mass. It leaves out capture through excited or hydrogen-like states, other vibrations, Auger capture and light, so a real one can be far larger. The carrier is taken to be in its band, though many oxides trap holes by themselves. A host's atom between the sites, with an empty site beside it, has sometimes just swung aside by about 1 Å, with its bonds whole. A small v is a vacancy.", "notes_with_values_in_HSE06_unless_they_name_another_method": ["In this host HSE06 traps a hole with no defect, about 0.11 eV from its band's edge. So a defect binds one only by as much as its level is deeper than that.", "Some of these results are doubtful; see the notes after them."], "band_gap_eV": {"HSE06": 5.72, "DD-r²SCAN": 6.58, "HISS": 6.58, "r²SCAN": 4.59}, "level_above_valence_band_eV": {"HSE06": 0.22, "DD-r²SCAN": 0.69, "HISS": 0.71}, "distance_between_the_minima_u½Å": {"HSE06": 3.15, "DD-r²SCAN": 3.35, "HISS": 3.5}, "longest_move_of_an_atom_Å": {"HSE06": 0.15, "DD-r²SCAN": 0.17, "HISS": 0.17}, "part_of_each_relaxation_energy_from_ions_beyond_the_cell_eV": 0.28, "states": [{"charge": 1, "net_spin_μB": 1, "structure_in_HSE06": "One Sn lies on a 7-fold site of Hf, with 7 O at 2.02 to 2.47 Å. One Sn lies on a 7-fold site of Hf, with 7 O at 2.03 to 2.35 Å. Those two atoms are 3.49 Å apart.", "relaxation_is_a_rough_one_from_an_extended_curve_in": "HSE06, DD-r²SCAN and HISS", "relaxation_energy_eV": {"HSE06": 0.94, "DD-r²SCAN": 1.19, "HISS": 1.31}, "phonon_energy_meV": {"HSE06": 25, "DD-r²SCAN": 26, "HISS": 27}, "Huang_Rhys_factor": {"HSE06": 29.0, "DD-r²SCAN": 38.0, "HISS": 41.0}}, {"charge": 0, "net_spin_μB": 0, "structure_in_HSE06": "One Sn lies on a 7-fold site of Hf, with 7 O at 2.02 to 2.44 Å. One Sn lies on a 7-fold site of Hf, with 7 O at 2.03 to 2.41 Å. Those two atoms are 3.45 Å apart.", "relaxation_energy_eV": {"HSE06": 1.23, "DD-r²SCAN": 1.35, "HISS": 1.45}, "phonon_energy_meV": {"HSE06": 29, "DD-r²SCAN": 29, "HISS": 29}, "Huang_Rhys_factor": {"HSE06": 36.0, "DD-r²SCAN": 40.0, "HISS": 43.0}}], "electron_capture": {"reaction": "Sn_Hf–Sn_Hf(+1) + e⁻ → Sn_Hf–Sn_Hf(0)", "centre": "attractive", "energy_released_eV": {"HSE06": 5.5, "DD-r²SCAN": 5.89, "HISS": 5.87}, "barrier_on_the_curves_eV": {"HSE06": "over 2.5", "DD-r²SCAN": "over 2.5", "HISS": "over 2.5"}, "Marcus's_barrier_eV": {"HSE06": "over 2.5", "DD-r²SCAN": "over 2.5", "HISS": "over 2.5"}, "emitted_light_eV": {"HSE06": 4.27, "DD-r²SCAN": 4.54, "HISS": 4.42}, "its_width_at_0_K_eV": {"HSE06": 0.54, "DD-r²SCAN": 0.55, "HISS": 0.56}, "doubts_on_the_cross_section": "In HSE06 the capture releases over three times its relaxation energy, where one vibration gives far too little, and other routes usually take over. An attractive centre often captures much faster through its hydrogen-like states.", "direct_multiphonon_cross_section_at_300_K_cm²": {"HSE06": "under 1e-24", "DD-r²SCAN": "under 1e-24", "HISS": "under 1e-24"}, "in_HSE06": {"coupling_eV_per_u½Å": 0.012, "coupling_taken_at": "Sn_Hf–Sn_Hf(+1)", "Sommerfeld_factor_at_300_K": 10.0}}, "hole_capture": {"reaction": "Sn_Hf–Sn_Hf(0) + h⁺ → Sn_Hf–Sn_Hf(+1)", "centre": "neutral", "energy_released_eV": {"HSE06": 0.22, "DD-r²SCAN": 0.69, "HISS": 0.71}, "barrier_rests_on_an_extended_curve_in": "HSE06, DD-r²SCAN and HISS", "barrier_on_the_curves_eV": {"DD-r²SCAN": 0.06, "HISS": 0.08}, "Marcus's_barrier_eV": {"HSE06": 0.17, "DD-r²SCAN": 0.07, "HISS": 0.08}, "absorbed_light_that_frees_the_carrier_eV": {"HSE06": 1.45, "DD-r²SCAN": 2.04, "HISS": 2.16}, "doubts_on_the_cross_section": "A value over 1.4e-14 cm² passes what s-wave scattering allows at 300 K, so it only shows that the capture is very fast.", "direct_multiphonon_cross_section_at_300_K_cm²": {"HSE06": 4.3e-16, "DD-r²SCAN": 2e-14, "HISS": 9.1e-15}, "its_range_among_the_hybrids_in_decades": 1.7, "in_HSE06": {"coupling_eV_per_u½Å": 0.065, "coupling_taken_at": "Sn_Hf–Sn_Hf(+1)", "Sommerfeld_factor_at_300_K": 1.0, "coefficient_at_300_K_cm³_per_s": 2.8e-09, "cross_section_cm²": {"150 K": 3.3e-17, "450 K": 1.4e-15}, "its_activation_energy_near_300_K_eV": 0.09}}, "agreement_between_methods": {"the_level_lies": {"in the gap's lower half": "HSE06, DD-r²SCAN and HISS"}, "the_lower_barrier_on_the_curves_is": {"the hole's": "HSE06, DD-r²SCAN and HISS"}, "the_electron's_capture_is": {"inverted": "HSE06, DD-r²SCAN and HISS"}, "the_hole's_capture_is": {"not inverted": "HSE06, DD-r²SCAN and HISS"}, "range_of_λ_among_the_hybrids_as_percent_of_its_mean": 24}, "atoms_in_HSE06": {"orbital_that_takes_the_carrier": "By Löwdin's projections at x = 0.5 and one k-point, which can make like atoms differ, it has 53% on O10 (mostly p), 10% on O14 (mostly p), 6% on O13 (mostly p) and 6% on O3 (mostly p), and 7% on the half of the atoms that is furthest from the defect.", "bonds_and_near_distances_that_change_most_Å_from_+1_to_0": ["O10–Sn2 2.161 → 2.040", "Hf2–O10 2.181 → 2.064", "Hf1–O10 2.242 → 2.128", "Hf2–O15 2.176 → 2.267", "Hf2–O16 2.082 → 2.170", "O9–Sn2 2.124 → 2.212"], "columns": "atom | place at x = 0, in Å from the defect's middle | move to x = 1, in Å | moments at x = 0 and 1, in μB | Bader charges likewise", "nearest_atoms": ["Sn1 | -0.17 -1.16 1.29 | 0.00 0.01 -0.01 | 0.00 0.00 | 2.62 2.62", "Sn2 | 0.17 1.16 -1.29 | 0.08 -0.08 -0.02 | 0.01 0.00 | 2.63 2.62", "O1 | 1.53 -2.22 1.56 | 0.01 0.01 -0.02 | 0.00 0.00 | -1.34 -1.35", "O2 | 1.94 2.11 -1.08 | 0.02 0.03 0.03 | 0.02 0.00 | -1.33 -1.35", "O3 | 0.97 0.31 0.44 | -0.01 0.06 0.09 | 0.04 0.00 | -1.31 -1.34", "O4 | -0.45 2.49 -2.75 | 0.02 -0.04 0.00 | 0.00 0.00 | -1.37 -1.38", "O5 | -1.39 0.04 -0.49 | 0.03 -0.02 0.00 | 0.00 0.00 | -1.37 -1.37", "O6 | -0.86 -2.49 -0.15 | 0.01 -0.01 0.00 | 0.00 0.00 | -1.38 -1.38", "O7 | 0.58 -0.43 3.12 | -0.02 -0.03 0.03 | 0.00 0.00 | -1.35 -1.35", "O8 | -1.74 -0.03 2.17 | 0.00 0.00 0.00 | 0.00 0.00 | -1.39 -1.39", "O9 | -0.86 2.63 -0.16 | 0.01 -0.01 -0.01 | 0.00 0.00 | -1.39 -1.39", "O10 | 1.47 -0.36 -2.12 | -0.09 -0.07 0.01 | 0.74 0.00 | -0.85 -1.35", "O11 | -1.27 -2.66 2.44 | 0.00 0.00 0.00 | 0.00 0.00 | -1.39 -1.39", "O12 | -0.87 -0.03 -3.05 | -0.08 -0.02 -0.04 | 0.00 0.00 | -1.39 -1.39", "O13 | 1.92 -2.94 -1.06 | 0.03 -0.09 -0.01 | 0.04 0.00 | -1.34 -1.36", "Hf1 | 0.63 -1.16 -4.04 | 0.02 0.06 0.05 | 0.00 0.00 | 2.77 2.77", "O14 | 1.83 0.38 -4.64 | 0.01 0.01 -0.09 | 0.08 0.00 | -1.32 -1.36", "Hf2 | 3.24 -1.59 -1.80 | -0.14 0.07 -0.01 | 0.00 0.00 | 2.76 2.77", "O15 | 4.28 -2.60 -0.18 | -0.02 0.02 0.01 | 0.00 0.00 | -1.41 -1.41", "O16 | 4.71 -2.67 -2.78 | -0.04 0.03 0.01 | 0.00 0.00 | -1.40 -1.41"]}, "curves_in_HSE06": {"columns": "x | Q in u½Å | the cell's energy in eV above its own minimum, of Sn_Hf–Sn_Hf(+1) | of Sn_Hf–Sn_Hf(0). Brackets mark a point that the curve leaves out, as one charge's electrons are changing their state there or before it, and a dash one that wasn't obtained.", "points": ["-1.76 | -5.53 | 2.601 | 6.739", "-1.30 | -4.08 | 1.402 | 4.757", "-0.86 | -2.71 | 0.608 | 3.171", "-0.45 | -1.42 | 0.163 | 1.959", "0.00 | 0.00 | 0.000 | 0.946", "0.25 | 0.79 | 0.044 | 0.538", "0.50 | 1.57 | 0.158 | 0.242", "0.75 | 2.36 | (0.258) | 0.061", "1.00 | 3.15 | (0.254) | 0.000", "1.38 | 4.34 | (0.386) | 0.145", "1.77 | 5.57 | (0.819) | 0.607", "2.16 | 6.80 | (1.587) | 1.408", "2.57 | 8.07 | (2.751) | 2.608"]}, "host_crystal": {"primitive_cell_Å": ["5.1136 0.0000 -0.0068", "0.0000 5.1816 0.0000", "-0.8647 0.0000 5.2237"], "supercell_matrix": [[-1, 2, -1], [1, 2, 1], [2, -1, -1]], "nearest_image_Å": 12.4, "means_over_directions_in_r²SCAN": {"optical_permittivity": 4.55, "static_permittivity": 17.6, "mean_longitudinal_optical_phonon_meV": 83}, "masses_of_one_band_and_valley_in_HSE06": {"electron": {"density_of_states": 1.6, "harmonic_mean": 1.3}, "hole": {"density_of_states": 3.1, "harmonic_mean": 2.7}}}, "notes_on_the_results": {"notes_with_values_in_HSE06_unless_they_name_another_method": ["In DD-r²SCAN the carrier changes its orbital on the defect between the minima. The curves keep to one orbital, so barriers beyond that change are less sure.", "In r²SCAN a carrier spread over the cell on relaxing, so there are no values.", "With no defect, this host traps two holes in HSE06 as an O–O bond, and this level is little deeper than that, if at all. "]}, "run_times": ["HSE06 relaxation and search for lower electronic states in our DFT code, 3 runs (144 atoms): 33 to 38 s each on one H100.", "HSE06 in our DFT code: both charges' relaxations, the points of both curves, and the searches for lower electronic states (144 atoms): 299 s on one H100.", "HSE06 relaxation of the perfect supercell, and band edges in the primitive cell, in our DFT code (144 atoms): 19 s on one H200.", "HSE06 electron–phonon couplings with the band edges in our DFT code (144 atoms): 125 s on one H100.", "DD-r²SCAN in our DFT code: both charges' relaxations, the points of both curves, and the searches for lower electronic states (144 atoms): 354 s on one H100.", "DD-r²SCAN relaxation of the perfect supercell, and band edges in the primitive cell, in our DFT code (144 atoms): 17 s on one H200.", "HISS in our DFT code: both charges' relaxations, the points of both curves, and the searches for lower electronic states (144 atoms): 333 s on one H100.", "HISS relaxation of the perfect supercell, and band edges in the primitive cell, in our DFT code (144 atoms): 49 s on one H200.", "r²SCAN in our DFT code: both charges' relaxations, the points of both curves, and the searches for lower electronic states (144 atoms): 1,326 s on 32 vCPUs (AMD EPYC 9755).", "r²SCAN relaxation of the perfect supercell, and band edges in the primitive cell, in our DFT code (144 atoms): 20 s on 32 vCPUs (AMD EPYC)."]}